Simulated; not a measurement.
{"formula": "Mo3Si", "space_group": "Pm-3n", "property": "electric field gradients and quadrupole couplings", "method": {"name": "r²SCAN", "program": "dft", "known_error": "In our tests on 74 crystals, 83 quadrupole couplings of various elements lay typically 10% from the measured ones, and within 25% four times in five, though small ones can be far off."}, "notes": ["The gradients are for atoms at rest. Vzz is the tensor's principal value of largest size. A coupling is the size of eQVzz/h, for the isotope's tabulated quadrupole moment Q (Stone, IAEA, INDC(NDS)-0833, 2021)."], "structure": {"cell": {"a": 4.885}, "sites": [["Mo", "6c", 0.25, 0, 0.5], ["Si", "2a", 0, 0, 0]], "relaxed_in": "r²SCAN", "starting_structure": "a measured one from the Crystallography Open Database"}, "values": {"sites": {"Mo": {"Vzz_1e21_V_per_m2": 4.88, "asymmetry": 0.0, "Vzz_axis": "along ⟨100⟩ (towards a neighbouring Mo)", "isotope": "95Mo", "quadrupole_coupling_size_MHz": 2.6, "highest_NQR_line_MHz": 0.779}, "Si": {"Vzz_1e21_V_per_m2": 0.0}}}, "ground_state": {"method": "r²SCAN", "program": "dft", "energy_above_hull_meV_per_atom": 0, "magnetic_order": "none"}, "notes_on_the_results": {"notes": ["By Löwdin's projections, Mo's d orbitals hold 5.37 electrons, and dxy + dx²−y² − (dxz + dyz)/2 − dz² is +0.02, with z along the axis of Vzz. These counts move charge from anions to cations, so they compare only between sites with like neighbours, and to about 0.03 electron. A positive imbalance makes Vzz more positive, but uneven p orbitals, which aren't counted, often outweigh it."]}, "run_times": {"this_property": ["r²SCAN single point with electric field gradients, 2 runs (8 atoms): 4 s (1,458 k-points) and 15 s (3,456 k-points) on 4 vCPUs.", "r²SCAN single point (8 atoms, 686 k-points): 13 s on 4 vCPUs (Intel Xeon).", "Together these used 2.1 vCPU-minutes."]}}